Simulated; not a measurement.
{"formula": "Na3Ca2PaSe6", "space_group": "C2/m", "property": "Bader charges", "method": {"name": "r²SCAN+rVV10, with Bader's analysis of the density", "program": "our DFT code", "known_error": "In our tests on over 100 crystals, our DFT code's and VASP's mean charges of an element differed by 0.01 e in the median, and by about 0.3 e at most, in perchlorates, where our DFT code's match a calculation with all the electrons."}, "notes": ["A Bader charge is not an oxidation state: in a salt it's usually smaller, and in an alloy it also counts how the atoms share the space.", "Our own script averages the atoms' charges, and gives any maximum of the density on a bond between two like atoms of a non-metal or metalloid to those atoms.", "The values leave out spin–orbit coupling.", "The remaining notes are on the crystal's structure and ground state.", "Few compounds of Pa have been made, so a missing competing phase is likelier than usual.", "The gap in r²SCAN+rVV10 is typically 20 to 30% too narrow, by our tests.", "With spin–orbit coupling a gap in r²SCAN+rVV10 is usually too narrow, so it needn't be nearer the real one than the gap without."], "values": {"mean_charges_e": {"Na": 0.86, "Ca": 1.49, "Pa": 2.2, "Se": -1.29}, "mean_basin_volumes_Å3": {"Na": 9.6, "Ca": 13.7, "Pa": 19.8, "Se": 38.6}}, "structure": {"cell": {"a": 7.218, "b": 12.5, "c": 7.239, "beta": 109.48}, "sites": [["Na", "2a", 0, 0, 0], ["Na", "4g", 0, 0.3301, 0], ["Ca", "4h", 0, 0.1665, 0.5], ["Pa", "2d", 0, 0.5, 0.5], ["Se", "4i", 0.2613, 0, 0.7323], ["Se", "8j", 0.2368, 0.3413, 0.7346]], "relaxed_in": "r²SCAN+rVV10", "starting_structure": "a calculated one from the Alexandria database"}, "ground_state": {"method": "r²SCAN+rVV10", "program": "our DFT code", "energy_above_hull_meV_per_atom": 0, "magnetic_order": "none"}, "run_times": {"this_property": ["Our DFT code, r²SCAN+rVV10 single point with Bader charges (12 atoms, 5×5×5 k-mesh): 16 s on 16 vCPUs (Intel Xeon)."]}}